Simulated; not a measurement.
{"material": "GaN with Y on 16.7% of the cation sites, as a (0001) film at +2% biaxial strain", "series": ["GaN with 8 X on cation sites, in a cell of 48 formula units, as a film at +2% strain: the element X changes", "Wurtzites with 8 Y on cation sites, in a cell of 48 formula units, as a film at +2% strain: the host changes", "GaN with n Y on cation sites, in a cell of 48 formula units, as a film at +2% strain: the number n changes", "GaN with 8 Y on cation sites, in a cell of 48 formula units, as a film: the strain changes"], "method": "Plane-wave PAW DFT in our DFT code, with static nuclei, in a neutral periodic cell of 48 formula units, Ga40Y8N48. Structures were searched with the learned potential PET-MAD, which also proposed the steps, and relaxed on r²SCAN+rVV10's forces at the k-point (¼, ¼, ¼). Values in r²SCAN, PBEsol and LDA are each relaxed again in that functional, on its own lattice, and HSE06's are single points on the r²SCAN+rVV10 structures. Energies, gaps and charges are taken on four k-points that include Γ, after a search for lower electronic states, which also tries spin in the main method, and in the others if the gap is narrow. A gap is between the last filled and the first empty level there, a defect's included. The smooth cutoff is centred at 570 eV, or 510 eV in HSE06. The film is a bulk cell with no surfaces, whose plane is held at this strain from the same composition's stress-free wurtzite phase (positive is tensile). Its height is free. The cations are in one fixed quasi-random arrangement. Coordinations are Hoppe's effective ones, with their weighted bond lengths. The layered structure is the wurtzite's own cell, relaxed with each column's mean buckling held at zero, so it needn't be a minimum. Two cells' levels are lined up by the mean electrostatic potential at their N atoms. There is no vibrational, surface or interface energy.", "known_errors": ["The checks against measurements give mean differences, for r²SCAN+rVV10 unless another method is named. Our marks were set beforehand. A value's is in brackets, and changes between compositions or stresses have to be within 50% of their size, with 80% going the right way.", "The lattice constant a, against AlScN and GaScN films: 0.8% off on 13 values (mark 1%); the changes are 31% off; 9 of 9 go the right way. This met our marks.", "The ratio c/a, against AlScN, AlBN, GaScN and ZnMgO films: 0.9% off on 20 values (mark 1.5%); the changes are 33% off; 12 of 12 go the right way. This met our marks.", "The HSE06 gap, against AlScN, AlBN, AlYN and ZnMgO films: 12% off on 13 values (mark 10%); the changes are 39% off; 7 of 8 go the right way. This missed our marks.", "The dopant's share past which rock salt is lower than wurtzite, against where it first appears in films: 33% off on 4 values (mark 25%). This missed our marks. It's 49% against 35 to 40% in AlScN, 37% against 58% in ZnMgO, and 19% against 30% in AlCrN.", "Other dopants weren't checked, nor the effects of vacancies or strain.", "VASP's r²SCAN+rVV10 differs by 1% on 7 energies (of 339 meV per formula unit on average).", "In undoped crystals, on 33 energies (of 350 meV per formula unit on average), the differences from the RPA are 3% for r²SCAN+rVV10, 5% for r²SCAN, 9% for PBEsol, 6% for LDA and 4% for HSE06.", "A doped cell's stress-free phases are searched twice, the second time harder. So a lower form may remain.", "Another quasi-random arrangement of the dopants changed 36 energies between phases by 5% on average, and 27 meV per formula unit at most."], "energy_over_the_wurtzite_phase_meV_per_formula_unit": {"layered hexagonal (held flat)": {"r²SCAN+rVV10": 361.0, "r²SCAN": 361.8, "PBEsol": 336.3, "LDA": 351.6, "HSE06": 365.8, "methods_agree_on_the_sign": "yes"}}, "lowest_of_these": {"r²SCAN+rVV10": "wurtzite", "r²SCAN": "wurtzite", "PBEsol": "wurtzite", "LDA": "wurtzite", "HSE06": "wurtzite"}, "changes": {"from": "GaN with Y on 16.7% of the cation sites, as a (0001) film at 0% biaxial strain", "the layered hexagonal (held flat) phase's energy over the wurtzite phase's, in meV per formula unit": {"r²SCAN+rVV10": -85.6, "r²SCAN": -77.7, "PBEsol": -83.9, "LDA": -90.6, "HSE06": -79.6, "methods_agree_on_the_sign": "yes"}, "the wurtzite phase's gap, in eV": {"r²SCAN+rVV10": -0.29, "r²SCAN": -0.29, "PBEsol": -0.28, "LDA": -0.26, "HSE06": -0.3, "methods_agree_on_the_sign": "yes"}, "the wurtzite phase's last filled and first empty levels, in eV": {"HSE06": [0.17, -0.14]}}, "phases": {"wurtzite": {"search": "PET-MAD relaxed 17 starts, of which 17 kept this phase, and r²SCAN+rVV10 refined 1.", "r²SCAN+rVV10": {"a_A": 3.35, "c_A": 5.163, "c_over_a": 1.541, "mean_u": 0.3896, "least_and_most_buckling_of_a_column_A": [0.23, 0.66], "volume_per_cation_site_A3": 25.09, "by_element": {"Ga": {"coordination": 4.0, "bond_A": 1.976, "bader_charge_e": 1.63}, "Y": {"coordination": 4.1, "bond_A": 2.237, "bader_charge_e": 2.01}, "N": {"coordination": 3.8, "bond_A": 1.996, "bader_charge_e": -1.69}}, "mean_stress_in_the_plane_GPa": 6.2}, "r²SCAN": {"a_A": 3.358, "c_A": 5.176}, "PBEsol": {"a_A": 3.353, "c_A": 5.165}, "LDA": {"a_A": 3.322, "c_A": 5.117}, "gap_eV": {"r²SCAN+rVV10": 2.04, "r²SCAN": 2.04, "PBEsol": 1.61, "LDA": 1.81, "HSE06": 2.86}}, "layered hexagonal (held flat)": {"r²SCAN+rVV10": {"a_A": 3.35, "c_A": 4.911, "c_over_a": 1.466, "mean_u": 0.5, "least_and_most_buckling_of_a_column_A": [0.0, 0.0], "volume_per_cation_site_A3": 23.87, "by_element": {"Ga": {"coordination": 3.2, "bond_A": 1.908, "bader_charge_e": 1.66}, "Y": {"coordination": 4.4, "bond_A": 2.215, "bader_charge_e": 1.99}, "N": {"coordination": 3.1, "bond_A": 1.928, "bader_charge_e": -1.72}}, "mean_stress_in_the_plane_GPa": -7.4}, "r²SCAN": {"a_A": 3.358, "c_A": 4.958}, "PBEsol": {"a_A": 3.353, "c_A": 4.9}, "LDA": {"a_A": 3.322, "c_A": 4.849}, "gap_eV": {"r²SCAN+rVV10": 1.79, "r²SCAN": 1.77, "PBEsol": 1.35, "LDA": 1.58, "HSE06": 2.57}, "last_filled_and_first_empty_levels'_shifts_from_the_wurtzite_phase_eV": {"HSE06": [0.45, 0.16]}}}, "r²SCAN+rVV10_structure_of_the_wurtzite_phase": {"cell_A": [[10.05, 0.0, 0.0], [0.0, 11.605, 0.0], [0.0, 0.0, 10.325]], "fractional_positions": {"Ga": "0.0026 0.0008 0.0008; 0.1628 0.2469 0.9989; 0.9977 0.1621 0.2507; 0.1603 0.4079 0.2485; 0.9925 0.0001 0.5018; 0.1560 0.2500 0.5015; 0.9971 0.1669 0.7504; 0.1627 0.4105 0.7529; 0.0097 0.5048 0.9979; 0.1569 0.7565 0.0018; 0.0039 0.6751 0.2525; 0.1547 0.9237 0.2493; 0.9934 0.4986 0.5069; 0.1543 0.7569 0.5027; 0.9959 0.6683 0.7496; 0.1580 0.9222 0.7536; 0.3273 0.9995 0.0051; 0.4989 0.2517 0.0052; 0.3288 0.1745 0.2471; 0.5070 0.4009 0.2548; 0.5061 0.2425 0.4974; 0.3293 0.1582 0.7534; 0.3306 0.4893 0.0142; 0.4964 0.7537 0.9989; 0.5066 0.9259 0.2534; 0.5107 0.7538 0.5077; 0.4973 0.9189 0.7495; 0.8342 0.2502 0.9969; 0.6705 0.1593 0.2546; 0.6754 0.9972 0.5054; 0.8337 0.2503 0.5052; 0.6692 0.1655 0.7462; 0.8407 0.4200 0.7568; 0.6621 0.4983 0.0000; 0.8460 0.7509 0.9998; 0.8391 0.9205 0.2542; 0.6785 0.5009 0.5101; 0.8347 0.7494 0.5054; 0.6773 0.6731 0.7556; 0.8428 0.9142 0.7489", "Y": "0.3313 0.0031 0.4850; 0.5056 0.4045 0.7423; 0.3256 0.6734 0.2326; 0.3273 0.4917 0.4765; 0.3273 0.6707 0.7479; 0.6684 0.0010 0.9865; 0.8430 0.4127 0.2412; 0.6695 0.6731 0.2424", "N": "0.9975 0.0048 0.1902; 0.1585 0.2464 0.1881; 0.9950 0.1632 0.4426; 0.1337 0.4047 0.4351; 0.9975 0.0053 0.6914; 0.1632 0.2452 0.6936; 0.9980 0.1655 0.9399; 0.1669 0.4119 0.9447; 0.0253 0.5169 0.1843; 0.1468 0.7694 0.1870; 0.9971 0.6634 0.4438; 0.1422 0.9132 0.4364; 0.0030 0.5006 0.6979; 0.1428 0.7640 0.6909; 0.0035 0.6656 0.9382; 0.1649 0.9200 0.9445; 0.3301 0.0056 0.2034; 0.5036 0.2396 0.1945; 0.3290 0.1929 0.4342; 0.5270 0.4054 0.4508; 0.3265 0.9954 0.7008; 0.4972 0.2192 0.6833; 0.3320 0.1660 0.9459; 0.4941 0.4161 0.9567; 0.3351 0.4748 0.2125; 0.4992 0.7755 0.1830; 0.3321 0.6872 0.4607; 0.5224 0.9119 0.4426; 0.3178 0.4884 0.6904; 0.5202 0.7587 0.6964; 0.3274 0.6605 0.9752; 0.4781 0.9107 0.9370; 0.6720 0.9995 0.2020; 0.8327 0.2291 0.1852; 0.6725 0.1614 0.4457; 0.8338 0.4152 0.4569; 0.6729 0.9983 0.7030; 0.8333 0.2529 0.6955; 0.6647 0.1891 0.9333; 0.8387 0.4197 0.9523; 0.6513 0.4900 0.1863; 0.8534 0.7627 0.1874; 0.6706 0.6641 0.4577; 0.8344 0.9138 0.4460; 0.6873 0.5112 0.7007; 0.8373 0.7523 0.6944; 0.6692 0.6694 0.9513; 0.8553 0.9080 0.9359"}}, "run_times": ["one phase's search with PET-MAD, and its r²SCAN+rVV10 relaxations in our DFT code (96 atoms): 162 s on 4 vCPUs (AMD EPYC).", "one phase's search with PET-MAD, and its r²SCAN+rVV10 relaxations in our DFT code (96 atoms): 152 s on 8 vCPUs (AMD EPYC).", "one phase's r²SCAN+rVV10 relaxations in our DFT code as a clamped film, with starts and steps from PET-MAD (96 atoms): 322 s on 8 vCPUs (Intel Xeon).", "one route's r²SCAN+rVV10 relaxations and elastic bands in our DFT code, with starts and steps from PET-MAD (96 atoms): 1,231 s on 8 vCPUs (Intel Xeon).", "r²SCAN+rVV10 single points in our DFT code, with a search for lower electronic states and Bader charges (96 atoms): 936 s on 8 vCPUs (Intel Xeon).", "the phases, bands and saddle relaxed again in r²SCAN, in our DFT code, with steps from PET-MAD (96 atoms): 1,502 s on 8 vCPUs (Intel Xeon).", "r²SCAN single points in our DFT code, with a search for lower electronic states (96 atoms): 375 s on 8 vCPUs (AMD EPYC).", "the phases, bands and saddle relaxed again in PBEsol, in our DFT code, with steps from PET-MAD (96 atoms): 2,333 s on 8 vCPUs (Intel Xeon).", "PBEsol single points in our DFT code, with a search for lower electronic states (96 atoms): 70 s on 8 vCPUs (AMD EPYC).", "the phases, bands and saddle relaxed again in LDA, in our DFT code, with steps from PET-MAD (96 atoms): 489 s on 8 vCPUs (Intel Xeon).", "LDA single points in our DFT code, with a search for lower electronic states (96 atoms): 83 s on 8 vCPUs (AMD EPYC).", "HSE06 single points in our DFT code, with a search for lower electronic states (96 atoms): 1,047 s on 16 vCPUs (Intel Xeon)."]}